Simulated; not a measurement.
{"step": "Ni(tmeda)Cl2* + Zn* → Ni(tmeda)Cl* + ZnCl*", "abbreviations": {"tmeda": "tetramethylethylenediamine, C6H16N2"}, "face": "Ni(111)", "about": "Part of a network of reactions for the thermal atomic layer deposition of Ni on itself. The slab was cut from the crystal at rev-vdW-DF2's lattice (a = 3.497 Å), and is 6.1 Å thick, with its lowest 50% of atoms held. It's a magnet in rev-vdW-DF2, with up to 0.7 μB on an atom, and the learned potentials that proposed its structures take no spin. In rev-vdW-DF2's tests of this slab with Cl, CO and an adatom, a finer k-mesh than the energies' moved an energy of adsorption by up to 0.01 eV (0.8%), a wider cell (where the site was the same) by 0.007 eV (0.4%), and more held layers by 0.01 eV (0.6%), where the percentages are of those energies' mean size. r²SCAN+rVV10 makes the clean slab a stronger magnet than rev-vdW-DF2 does (0.81 μB an atom against 0.65), and can stand apart on it: counted from CH₄ and H₂, it puts a C atom 0.48 eV higher, against at most 0.13 on the pure metals without spin.", "method": "Plane-wave PAW DFT in our DFT code. rev-vdW-DF2 made the structures and vibrations, from starts that learned potentials proposed, and r²SCAN+rVV10, optB88-vdW and RPBE are single points on those structures. optB88-vdW is close kin to rev-vdW-DF2, so their agreement shows little, and RPBE has no dispersion, so it binds large fragments too weakly. A star marks what is adsorbed. Each fragment is alone in its cell on a clean face, where a film that grows is crowded and rough. Energies are electronic, with no zero-point energy unless they say so. The slab is Ni100, with its lowest 50 atoms held, in a cell of 1.32 nm² by 25 Å, with a dipole correction. Its k-mesh is 2×2 shifted for structures and 2×2 shifted for energies, which are extrapolated from a Gaussian smearing of 0.2 eV. Each energy had a search for lower electronic states. rev-vdW-DF2's also tested for a magnet, and the other methods have spin only where it found one. Wavenumbers are with the slab held still, so by the reduced mass the stretch of a bond to one of its atoms is too low, by up to about half where that atom is much the lighter. Reactants and products are each at their lowest found, and apart, from runs that aren't among those timed here. For a metal complex that any cycle doses, a whole silane, H2, O2, O3 and N2O, that is only among the forms in which it lands from the gas. Atoms count as bonded within 1.22 times the sum of their covalent radii plus 0.1 Å, and hollows of different stacking aren't told apart.", "search": "The learned potential PET-MAD began 36 scans and 80 guesses with the bonds half made, and refined the lowest. Another learned potential climbed from 32 copies of the lowest tops. DFT tried 1 of the lowest paths, and a lower one may exist. Moves between sites and conformers are taken to be faster than the step. One calculator jumped between all these structures, which is the likely cause of any warning on its trajectory's energy.", "known_errors": ["Against 15 barriers of small molecules on Ru, Rh, Ir and NiAl, derived from measurements (three are those of functionals that match molecular beams, one of them RPBE), the mean absolute error was 0.41 eV (46% of the mean size) in rev-vdW-DF2, 0.50 (55%) in r²SCAN+rVV10, 0.35 (39%) in optB88-vdW and 0.16 (18%) in RPBE. On average rev-vdW-DF2 put the 7 from the gas 0.56 eV (77%) too low, the 5 splittings on the surface 0.29 eV (31%) too low and the 3 recombinations 0.28 eV (22%) too high. In rev-vdW-DF2, 29 differences between them of over 0.2 eV (0.87 on average) were 58% off, and 86% had the right sign. So rev-vdW-DF2 missed our pass mark (0.2 eV and 25%, with differences under 50% off and 85% right in sign). RPBE met it. Trends between faces are barely tested. No measured case had a halogen, a precursor or a large ligand, or was on Mo or a silicide.", "In all 26 whole reactions that were checked against tabulated enthalpies (of metal halides, carbonyls and RuO₄), all four methods put the way from the gaseous precursor to the film too far uphill, by a mean 1.6 to 1.9 eV a molecule (47% to 57% of the mean size). Their spread doesn't show this error, and how it's shared among the steps is unknown.", "A random 162 steps were searched again on PET-MAD alone, about three times as hard and from another seed. In rev-vdW-DF2 its top was over 0.1 eV lower (about 14% of a typical barrier) in 24, and that much higher in 11. Only 10 of the lower ones were converged saddles that lead to the products, and those were at most 0.5 eV lower.", "As a test of the program alone, VASP made r²SCAN+rVV10 single points on the same structures for 1099 steps of smaller fragments without spin. Its barriers differed from our DFT code's by a mean 0.004 eV (0.6% of their mean size), and by at most 0.03."], "outcome": "On the lowest proposed path DFT couldn't converge this step's saddle, so the barrier is only an estimate, which may be too high or too low. The top is no stationary point: DFT relaxed it with its reacting coordinates held where PET-MAD's path was highest, and with springs on any other bond within the adsorbate that was about to part. Its distances from the slab were held too, as a first relaxation slid away from that point or was otherwise unsound. ", "reaction_energy_eV": {"rev-vdW-DF2": -0.89, "r²SCAN+rVV10": -0.82, "optB88-vdW": -0.89, "RPBE": -1.22, "range": "0.40 eV, 42% of their mean size (0.07 eV without RPBE)", "signs": "agree"}, "in_rev-vdW-DF2": {"apart": {"Ni(tmeda)Cl2*": "Ni to 1 Ni; Cl to 1 Ni; Cl to 2 Ni", "Zn*": "Zn to 3 Ni", "Ni(tmeda)Cl*": "Ni to 3 Ni; Cl to 1 Ni", "ZnCl*": "Zn to 3 Ni"}, "at_the_top": {"bonds_to_the_slab_Å": {"Ni1–Ni(s)": [2.51], "Cl26–Ni(s)": [2.21], "Cl27–Ni(s)": [2.26, 2.31, 2.33], "Zn28–Ni(s)": [2.36, 2.37, 2.45]}, "own_bonds_Å": {"Ni1–N6": 2.05, "C2–N6": 1.48, "N6–C7": 1.47, "N6–C11": 1.49, "C11–C14": 1.51, "Ni1–N17": 2.17, "C14–N17": 1.49, "N17–C18": 1.47, "N17–C22": 1.48, "Ni1–Cl27": 2.36}, "bader_charge_e": -0.11, "bader_charges_e": {"Ni1": 0.58, "C2": 0.29, "N6": -0.94, "C7": 0.27, "C11": 0.3, "C14": 0.3, "N17": -0.93, "C18": 0.28, "C22": 0.31, "Cl26": -0.56, "Cl27": -0.5, "Zn28": 0.22}, "work_function_eV": {"clean": 5.34, "with_it": 3.42}, "d_band_centre_of_the_bonded_atoms_when_clean_eV": -1.46, "moment_of_the_cell_μB": {"clean": 64.57, "with_it": 64.39}, "largest_move_of_a_slab_atom_Å": 0.14, "wavenumbers_cm-1": "75i 21 31 55 64 70 71 86 91 99 118 153 161 169 175 184 199 218 224 234 243 251 289 297 306 335 358 407 430 448 467 486 583 763 786 918 938 978 995 1004 1029 1045 1068 1073 1105 1137 1159 1189 1219 1221 1259 1270 1334 1362 1364 1378 1398 1401 1407 1411 1416 1422 1431 1437 1441 1443 1451 1467 2837 2855 2882 2891 2895 2895 2912 2929 2947 2956 2997 2998 3006 3020 3049 3060", "structure_Å": "Ni1 0.00 0.00 2.38; C2 1.60 -0.55 4.69; H3 0.59 -0.57 5.10; H4 2.31 -0.20 5.47; H5 1.87 -1.57 4.39; N6 1.69 0.33 3.50; C7 3.01 0.11 2.89; H8 3.08 -0.92 2.50; H9 3.16 0.82 2.06; H10 3.81 0.27 3.64; C11 1.56 1.76 3.86; H12 2.38 2.06 4.54; H13 1.66 2.34 2.92; C14 0.22 2.01 4.52; H15 0.09 3.09 4.73; H16 0.17 1.48 5.48; N17 -0.89 1.52 3.66; C18 -1.40 2.64 2.84; H19 -2.19 2.27 2.16; H20 -1.85 3.42 3.49; H21 -0.59 3.09 2.25; C22 -2.00 1.02 4.49; H23 -2.85 0.76 3.86; H24 -2.32 1.79 5.21; H25 -1.68 0.12 5.04; Cl26 0.59 -2.60 2.26; Cl27 -2.17 -0.70 1.78; Zn28 2.76 -4.78 1.90; Ni(s) -0.91 0.14 0.04; Ni(s) 0.35 -2.05 0.13; Ni(s) -2.19 -2.11 0.01; Ni(s) -3.45 0.13 0.02; Ni(s) 2.78 -6.34 0.01; Ni(s) 1.53 -4.20 -0.03; Ni(s) 4.05 -4.18 0.01"}}, "notes": ["Ni(tmeda)Cl2* is taken as it lands from the gas, with no full bond from its Ni to the slab. A form with one may be much lower, and may be the one in which it lands on another face.", "Whatever has over nine atoms other than H is in a wider cell than the rest. Each energy is taken against its own cell's clean slab."], "run_times": ["a search for a fragment's poses with the learned potential PET-MAD (127 atoms): 1,421 s on 16 vCPUs (Intel Xeon).", "a search for a step's saddles with the learned potential PET-MAD (128 atoms): 5,683 s on 16 vCPUs (AMD EPYC).", "rev-vdW-DF2 search for a saddle and its ends in our DFT code, with the learned potential PET-MAD choosing the steps (128 atoms): 3,943 s on 16 vCPUs (AMD EPYC).", "rev-vdW-DF2 relaxation of a slab in our DFT code (100 atoms): 535 s on 16 vCPUs (Intel Xeon).", "rev-vdW-DF2 single point on a slab in our DFT code, with a search for lower electronic states, 3 runs (100 to 128 atoms): 339 to 577 s each on 16 vCPUs (AMD EPYC, Intel Xeon).", "r²SCAN+rVV10 single point on a slab in our DFT code, with a search for lower electronic states, 2 runs (100 to 128 atoms): 691 to 732 s each on 16 vCPUs (AMD EPYC, Intel Xeon).", "optB88-vdW single point on a slab in our DFT code, with a search for lower electronic states, 2 runs (100 to 128 atoms): 294 to 526 s each on 16 vCPUs (AMD EPYC, Intel Xeon).", "RPBE single point on a slab in our DFT code, with a search for lower electronic states, 2 runs (100 to 128 atoms): 344 to 389 s each on 16 vCPUs (AMD EPYC, Intel Xeon).", "searches for saddles and their ends with a learned potential, and not DFT (128 atoms): 28 s on one shared H100.", "rev-vdW-DF2 relaxation of a held top in our DFT code, with the learned potential PET-MAD choosing the steps (128 atoms): 322 s on 16 vCPUs (AMD EPYC).", "rev-vdW-DF2 force constants of an adsorbate by finite differences in our DFT code, 5 runs (128 atoms): 1,165 to 3,878 s each on 16 vCPUs (AMD EPYC, Intel Xeon)."]}